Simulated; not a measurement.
{"series": "on bare Co(0001): SiL₄ dissociates at its bond to L", "what_changes": "the ligand L", "about": "These values are gathered from the members' own records, and the series may have further members that aren't given here. A pair of members is compared in the methods that have both. The methods disagree on it if two put it in opposite orders, each by more than any stated margin, and it's otherwise too close to tell if one is within that margin. Signs are counted likewise. A percentage is null where the mean size is within the margin. Agreement between methods doesn't show that they're right.", "quantities": [{"quantity": "the adsorption energy, in eV", "methods_and_checks": ["Plane-wave PAW DFT on slabs in the DFT code, with no zero-point terms. A learned potential proposed the structures, r²SCAN+rVV10 converged them, and any other method is a single point on those. This sort of step missed our check against measurements. Against 10 barriers from the gas to the dissociation of H₂, CH₄ and NH₃ on elemental metals, derived from experiments, r²SCAN+rVV10 was off by 0.34 eV on average (55% of their mean size), and too low in 9. Of 24 differences over 0.3 eV between those cases, r²SCAN+rVV10 had the right sign in 24, and was off by 0.26 eV (35%) on average. Most of the references are for a rigid face, where ours relaxes. That of H₂ on Ru is on the way in from the gas, where ours is a later saddle. No precursor was checked. The methods' agreement is therefore also counted without them."], "members": [{"member": "Cl", "note": "Its own record lists a doubt.", "r²SCAN+rVV10": -0.54, "rev-vdW-DF2": -0.41, "RPBE": 0.43}, {"member": "H", "r²SCAN+rVV10": -2.01, "rev-vdW-DF2": -1.84, "RPBE": -1.03}], "agreement": {"margin": 0.03, "rev-vdW-DF2 against r²SCAN+rVV10": {"on_each_member's_sign": {"agree": 2, "disagree": 0}, "on_each_pair's_order": {"agree": 1, "disagree": 0}, "mean_difference": 0.15, "mean_absolute_difference_as_percent_of_the_mean_size": 11.8, "mean_absolute_difference_in_changes_between_members_as_percent_of_their_mean_size": 2.7}, "RPBE against r²SCAN+rVV10": {"on_each_member's_sign": {"agree": 1, "disagree": 1}, "on_each_pair's_order": {"agree": 1, "disagree": 0}, "mean_difference": 0.975, "mean_absolute_difference_as_percent_of_the_mean_size": 76.5, "mean_absolute_difference_in_changes_between_members_as_percent_of_their_mean_size": 0.7}}}, {"quantity": "the reaction energy, in eV", "methods_and_checks": ["Plane-wave PAW DFT on slabs in the DFT code, with no zero-point terms. A learned potential proposed the structures, r²SCAN+rVV10 converged them, and any other method is a single point on those. This sort of step missed our check against measurements. Against 10 barriers from the gas to the dissociation of H₂, CH₄ and NH₃ on elemental metals, derived from experiments, r²SCAN+rVV10 was off by 0.34 eV on average (55% of their mean size), and too low in 9. Of 24 differences over 0.3 eV between those cases, r²SCAN+rVV10 had the right sign in 24, and was off by 0.26 eV (35%) on average. Most of the references are for a rigid face, where ours relaxes. That of H₂ on Ru is on the way in from the gas, where ours is a later saddle. No precursor was checked. The methods' agreement is therefore also counted without them."], "members": [{"member": "Cl", "note": "Its own record lists a doubt.", "r²SCAN+rVV10": -2.43, "rev-vdW-DF2": -2.13, "RPBE": -0.57}, {"member": "H", "r²SCAN+rVV10": -2.32, "rev-vdW-DF2": -2.09, "RPBE": -1.26}], "agreement": {"margin": 0.03, "rev-vdW-DF2 against r²SCAN+rVV10": {"on_each_member's_sign": {"agree": 2, "disagree": 0}, "on_each_pair's_order": {"agree": 1, "disagree": 0}, "mean_difference": 0.265, "mean_absolute_difference_as_percent_of_the_mean_size": 11.2, "mean_absolute_difference_in_changes_between_members_as_percent_of_their_mean_size": 63.6}, "RPBE against r²SCAN+rVV10": {"on_each_member's_sign": {"agree": 2, "disagree": 0}, "on_each_pair's_order": {"agree": 0, "disagree": 1}, "mean_difference": 1.46, "mean_absolute_difference_as_percent_of_the_mean_size": 61.5, "mean_absolute_difference_in_changes_between_members_as_percent_of_their_mean_size": 727.3}}}]}